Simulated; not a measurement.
{"film": "amorphous In–Zn oxide (In:Zn = 2:1)", "defect": "one added H", "method": "Plane-wave PAW DFT in VASP 6.6.1, with the potentials In_d, Ga_d_GW, Zn, O and H, at 450 eV, in a periodic amorphous cell of about 72 metal atoms, made self-consistent at the one k-point (¼, ¼, ¼). Each run begins with a rough one in PBEsol, which in a charged cell gives a BRMIX warning, as it starts from neutral atoms. Every run is a single point at a structure that r²SCAN relaxed in our DFT code, in a cell that a learned potential had quenched. A defect's structure is a minimum from a search about one site. It needn't be the lowest there, nor its charge the stable one. The cell has one defect for about 100 O, and a uniform background cancels any charge. Its O are matched to the perfect film's by the least movement, which also names any vacant site, and a distance from the defect is from the nearest of that site and its H. r²SCAN and LAK are meta-GGAs, and HSE06 is a screened hybrid. A shift is a core electron's binding energy, as XPS sees it, less its element's mean in the perfect cell. An initial-state shift has no hole, and is that of the depth of r²SCAN's 1s level, for the metals too. A shift with the hole comes from the cost in total energy of taking an electron from one atom's O 1s, In 3d, Ga 2p or Zn 2p shell and out of the cell, while the valence electrons relax, without spin, and the atoms and the other core electrons are held. That cost less the 1s level's depth is set against its mean over eight O, or two atoms of that metal, drawn at random from the perfect cell, and the difference is added to the initial-state shift. A defect's cell is aligned with the perfect one on the levels of the half of the atoms that lie furthest from the defect. The atoms described are any hydroxyl's O, the nearest metal to any H on metal and, where electrons are trapped, the nearby metal or pair of metals whose spheres gain most s electrons in r²SCAN. Beside an H, those must also match the metals that hold the electrons in our DFT code. If that leaves no O or no metal, the most changed one is added, which is that within 4 Å whose 1s level the defect moves most, up or down. In, Ga and Zn count as bonded to O within 2.65, 2.35 and 2.5 Å, and to H within 2.45, 2.2 and 2.25, and H to O within 1.3.", "film's_making": "The film is modelled by 8 cubic, periodic and stoichiometric cells of 168 atoms, with no surface and no hydrogen of their own. A learned potential cooled each from a melt, at 30 K/ps from 1,900 to 700 K, at no pressure. Most compositions were cooled more slowly, but those like this one then tend to crystallise. r²SCAN relaxed the cells to zero pressure, though a cube keeps a shear stress of about 1 GPa, and aged them: it put a vacancy (neutral, and +2) or a proton at each O, or a hydride beside each metal atom, relaxed, undid that and relaxed again, and kept any form that was over 0.04 eV lower with no O–O or metal–metal bond. A wider search can still find lower ones. A sputtered or ALD film isn't made so, and its structure may differ.", "known_errors": "An initial-state shift can have the wrong sign beside a defect: in our first 450 or so defects, r²SCAN's hole added 0.4 to 1.0 eV at a hydroxyl, and took 0.3 to 1.0 eV from a metal with trapped electrons, 0.2 ± 0.1 from a hydride's metal and 0.1 ± 0.2 from an O beside a vacancy. Beside a charged defect that was alone, with no free carriers, the shifts would be roughly 0.2 eV higher for each positive charge and lower for each negative one, which can be 100% of them, and that isn't added. The few drawn atoms leave the zero of the shifts with a hole unsure by about 0.04 eV, or 8% of a shift of 0.5 eV. In five defects' cells, a cutoff of 600 eV or four k-points moved r²SCAN's shifts by at most 0.01 eV, or 2% of their mean size. Between gases, such shifts were within about 5% of those of PySCF with all electrons, though each metal had only two or three gases. No larger cell was tried, and no second code has repeated a film.", "lab_check": "Against hydroxyls' measured O 1s shifts in eight crystalline hydroxides and oxyhydroxides, r²SCAN's were 14% (0.16 eV) off on average, mostly too small, which passes our bar of 25%. LAK's and HSE06's were 12% off. In amorphous InGaZnO₄, ZnGa₂O₄ and ZnAl₂O₄, seven separations of O 1s from a metal's line, less the same in that metal's own oxide, were 92% (0.23 eV) off in r²SCAN, which misses that bar, though the sources themselves scatter by 0.1 to 0.3 eV. The shifts of metal–metal bonds in GaSe and InSe had the right sign and were 33% too small, but are too few for a test. No shift at a vacancy or a hydride was checked.", "series": "XPS shifts: added H atoms in amorphous In–Zn oxide (In:Zn = 2:1)", "cell": {"name": "cell 7, site 115", "atoms_with_no_defect": "In48 Zn24 O96", "side_Å": 13.01, "film's_density_g/cm³": 6.48}, "charge": "+1", "hydrogen_is": "a hydroxyl", "atoms_within_4_Å_of_the_defect_or_described_below,_by_their_numbers_in_this_cell,_xyz_in_Å": "H 168: 0.00 0.00 0.00; O 115: 0.55 0.35 0.72; O 125: -0.13 -0.97 -1.89; Zn 58: 1.94 -1.15 0.87; In 46: -0.28 1.02 -2.39; In 30: -0.44 1.36 2.41; In 36: -2.74 -0.57 -0.18; O 73: -2.09 -0.36 1.88; O 111: -2.43 1.07 -1.41; O 87: -0.45 2.83 -1.29; O 158: 1.77 1.46 -2.15; O 105: 3.10 -0.92 -0.78; In 21: 1.78 -2.02 -2.00; In 45: -0.75 -1.75 2.83; O 93: -1.48 2.81 1.37; Zn 51: -2.21 2.69 -0.33; In 15: 1.41 3.16 -0.50; O 89: 1.83 -3.03 -0.10; O 80: 1.27 -2.28 2.47; O 100: -2.56 -2.40 -0.96; O 112: 3.09 -0.02 2.10; O 138: 0.19 -0.08 3.81; Zn 57: 3.52 0.87 -1.31; In 44: -1.52 -2.38 -2.78", "about_this_form": ["A wider search in r²SCAN has since found a lower form at this site and charge.", "The film doesn't go back once this defect is undone, so its changes include a lasting rearrangement."], "atoms": [{"line": "O 1s of atom 115", "is": "a hydroxyl's O", "neighbours_(and_how_many_O_each_metal_has)": "Zn at 2.05 Å (5 O), In at 2.20 Å (6 O); H at 0.969 Å", "from_the_defect_Å": 0.97, "in_the_perfect_film": "Zn at 1.98 Å (4 O), In at 2.07 Å (6 O), In at 2.25 Å (6 O)", "moved_from_there_Å": 0.7, "initial-state_shift_in_r²SCAN_eV": 0.62, "of_which_the_change_from_the_perfect_film_eV": 0.73, "shift_with_the_hole_eV": {"r²SCAN": 1.4, "LAK": 1.59, "HSE06": 1.37}}, {"line": "In 3d of atom 15", "is": "the most changed metal within 4 Å", "neighbours": "O at 2.05, 2.09, 2.10, 2.14 and 2.40 Å; nearest metal Zn at 2.95 Å", "from_the_defect_Å": 3.5, "in_the_perfect_film": "O at 2.08, 2.12, 2.19, 2.21, 2.25 and 2.41 Å; nearest metal Zn at 3.08 Å", "moved_from_there_Å": 0.38, "initial-state_shift_in_r²SCAN_eV": 0.18, "of_which_the_change_from_the_perfect_film_eV": 0.34, "shift_with_the_hole_eV": {"r²SCAN": 0.16, "LAK": 0.16, "HSE06": 0.2}}], "other_atoms_within_4_Å": {"columns": "the atom (and its neighbours), its distance from the defect in Å, its initial-state shift in r²SCAN, and the change in that from the perfect film, in eV", "rows": ["O 125 (In3) 2.12 0.10 0.15", "Zn 58 (5 O, was 4 O) 2.42 -0.25 -0.22", "In 46 (5 O) 2.61 0.23 0.22", "In 30 (6 O) 2.80 -0.09 -0.30", "In 36 (4 O) 2.80 0.39 0.05", "O 73 (In4) 2.83 0.56 -0.12", "O 111 (In3Zn) 3.00 0.56 0.09", "O 87 (In3Zn) 3.14 0.25 0.27", "O 158 (In3Zn) 3.15 -0.24 0.08", "O 105 (In2Zn2) 3.33 -0.44 -0.20", "In 21 (6 O, was 5 O) 3.36 -0.14 0.12", "In 45 (5 O) 3.41 -0.39 -0.12", "O 93 (In2Zn, was In2Zn2) 3.46 -0.03 -0.40", "Zn 51 (4 O) 3.49 0.07 -0.05", "O 89 (In2Zn2, was In2Zn) 3.54 -0.24 0.45", "O 80 (In2Zn2) 3.59 -0.43 -0.34", "O 100 (In3) 3.64 0.07 0.17", "O 112 (In2Zn2) 3.73 -0.07 -0.08", "O 138 (In3Zn) 3.81 -0.08 0.04", "Zn 57 (5 O) 3.85 -0.27 -0.10", "In 44 (5 O) 3.96 0.21 0.19"]}, "initial-state_shifts_in_r²SCAN_of_the_cell's_95_O_other_than_a_hydroxyl's": {"mean_change_from_the_perfect_film_of_the_12_within_4_Å_eV": 0.01, "greatest_eV": {"here": 1.04, "at_the_same_sites_in_the_perfect_film": 0.89}, "number_over_+0.8_eV": {"here": 1, "at_the_same_sites_in_the_perfect_film": 1}}, "rough_addition_to_the_shifts_beside_the_defect_if_it_were_alone,_with_no_background_or_free_carriers,_as_a_point_charge_in_the_film's_calculated_static_permittivity_eV": 0.18, "mean_seconds_for_one_hole_on_16_vCPUs,_with_the_last_two_starting_from_r²SCAN's_orbitals": {"the start in PBEsol": 220, "r²SCAN": 460, "LAK": 456, "HSE06": 1884}, "run_times": ["r²SCAN ground state, with core levels and field gradients, in VASP, 2 runs (168 to 169 atoms): 572 to 639 s each on 16 vCPUs (AMD EPYC, Intel Xeon).", "single points with a core hole in r²SCAN, then LAK, then HSE06, in VASP, 2 runs (169 atoms): 3,011 to 3,031 s each on 16 vCPUs (Intel Xeon).", "LAK ground state, with core levels and field gradients, in VASP (169 atoms): 718 s on 16 vCPUs (AMD EPYC).", "HSE06 ground state, with core levels and field gradients, in VASP (169 atoms): 2,232 s on 16 vCPUs (Intel Xeon)."]}